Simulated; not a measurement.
{"formula": "Ba2Pd3ZnSb4", "space_group": "P-4m2", "property": "optical response and colour of a metal", "method": {"name": "r²SCAN+rVV10", "program": "dft", "known_error": "In our tests on 21 metals, its reflectance near 633 nm missed the measured one by 4 percentage points in the median, but by 19 to 28 in copper, TiN and AuAl₂, and in an earlier test by 38 in VN."}, "notes": ["The spectrum is that of independent particles, without local fields or spin–orbit coupling. The free electrons' damping isn't calculated, but taken as 0.1 eV. The transitions between bands are smeared by 0.1 eV, and their lifetimes, which would smooth peaks and dips, are left out.", "A reflectance is a flat surface's at normal incidence, and the colour is that of its mirror reflection in daylight. They and ε are means over polarisations. The film is free-standing and has that mean ε, and the sunlight is AM1.5G. The sphere is far smaller than the wavelength, and a value for a range is a mean over photon energy. The dip is the lowest clear local minimum from 390 to 750 nm, and its place is only rough.", "The lowest plasmon is taken as the first energy at which ε₁ rises through zero with an ε₂ under 2, or under 5 if that zero is sharp. The strongest peak of energy loss can lie far higher. Over 8 eV ε₁ often grazes zero, so the plasmon can be many eV wide, and another zero could have counted. Its energy hasn't been tested against measurement."], "values": {"unscreened_plasma_energy_of_free_electrons_eV": 3.68, "least_unscreened_plasma_energy_over_polarisations_eV": 2.24, "polarisation_of_plasmon_and_onset": "across c", "lowest_plasmon_eV": 12.01, "interband_onset_eV": null, "reflectance_percent": {"450 nm": 41, "550 nm": 34, "633 nm": 39, "650 nm": 40}, "permittivity_at_633_nm": {"ε1": -0.12, "ε2": 8.2}, "dip_in_reflectance": {"wavelength_nm": 570, "reflectance_percent": 34}, "interband_ε2": {"0.5 eV": 68, "0.75 eV": 33, "1 eV": 22, "1.25 eV": 16, "1.5 eV": 10, "2 eV": 7.7, "3 eV": 10, "5 eV": 7.9}, "plasmonic_quality_−ε1/ε2_at_633_nm": 0.01, "colour_CIELAB": {"L*": 66, "a*": 3, "b*": -6, "C*": 7}, "sunlight_absorbed_by_an_opaque_piece_percent": 47, "daylight_through_a_10_nm_film_percent": 45, "width_of_hyperbolic_range_eV": 0.0, "absorption_of_a_small_sphere_in_water_um2_per_um3": {"400 to 700 nm": 19, "700 to 1350 nm": 10}, "mean_interband_ε2_from_800_to_2500_nm": 27}, "structure": {"cell": {"a": 4.726, "c": 10.918}, "sites": [["Ba", "2g", 0, 0.5, 0.2475], ["Pd", "1a", 0, 0, 0], ["Pd", "2g", 0, 0.5, 0.6213], ["Zn", "1b", 0.5, 0.5, 0], ["Sb", "1c", 0.5, 0.5, 0.5], ["Sb", "1d", 0, 0, 0.5], ["Sb", "2g", 0, 0.5, 0.869]], "relaxed_in": "r²SCAN+rVV10", "starting_structure": "a calculated one from the Alexandria database"}, "ground_state": {"method": "r²SCAN+rVV10", "program": "dft", "energy_above_hull_meV_per_atom": 32, "magnetic_order": "none"}, "notes_on_the_results": {"notes": ["The free electrons' plasma energy is 3.68 eV (4.2 across c and 2.2 along c). The plasmon is given for light polarised across c, where the crystal conducts best. That polarisation's ε₁ first rises through zero at 2.07 eV, but with an ε₂ of 8.8 that is too damped to count as a plasmon. The lowest zero that is sharp, or has little loss, is the plasmon at 12.01 eV.", "Up to 8 eV, the mean ε₂ of the transitions between bands has a local peak of 11 at 2.7 eV. For light polarised across c, the ε₂ of the transitions between bands is already over 1 at 0.3 eV, the lowest energy that is looked at, so no onset is given. A clear window, in which it stays under 1 just above the plasmon, is looked for only where the plasmon lies under 5 eV.", "At 633 nm, by axis, ε is −1.4 + 9.5i across c and 2.5 + 5.7i along c. Depending on the polarisation, it reflects 45% across c and 27% along c, a contrast of 18 points.", "Between 0.5 and 5 eV, a small sphere of it in water absorbs with its most prominent peak at 1.66 eV, where its cross-section for each volume is 20 μm² per μm³ and ε is −1.6 + 6.6i for the polarisation that absorbs most. By 5 eV that cross-section has risen further, to 60. The sphere's plasmon needs ε₁ near −3.5 and a small ε₂.", "From 1.74 eV to 2.07 eV, ε₁ is negative for one polarisation and positive for another. But to count as hyperbolic it has to be larger in size than ε₂ in both, and no such range is 0.05 eV wide. Within that stretch it comes nearest at 1.85 eV, where ε is −2.0 + 10i across c and 1.3 + 6.3i along c."]}, "run_times": {"this_property": ["r²SCAN+rVV10 single point with independent-particle optics (10 atoms, 256 k-points, 128-point k-mesh for the optics, 167 bands, k·p interpolation between the k-points): 2.4 min on 4 vCPUs (AMD EPYC)."]}}